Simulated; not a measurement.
{"formula": "InAs", "space_group": "F-43m", "property": "point defect", "of": {"defect": "interstitial Al"}, "method": {"name": "r²SCAN+rVV10 supercell at one k-point, searched from several starting structures in PBEsol, corrected for its size, and set against HSE06's band edges, with the energies of the states that are stable or nearly so from a larger supercell of 128 atoms", "program": "VASP 6.6.1, with our DFT code for the band edges and the permittivity, and pydefect 0.10.1 for the correction", "known_error": "This sort of defect wasn't checked systematically, but donors' levels deeper than 0.1 eV were 0.4 eV from measured ones on average, and anion vacancies' 0.6 eV; formation energies were 0.5 eV off for Schottky and Frenkel pairs, nearly all in halides, and a like calculation of neutral oxygen vacancies was 0.8 eV off; those tests had no larger supercell. This method failed a later check on impurities in Ge, which was that check's only host with a gap under 1 eV. It missed 7 of 21 measured levels, and we allowed at most a fifth. With each missed one put at a band edge, it was off by 24% of the gap on average, and a guess of mid-gap by 23%. That leaves out 9 more, which it hadn't settled or hadn't been run for."}, "notes": ["Charges from +3 to +1 were calculated, in a supercell of 54 atoms whose images lie 12.9 Å apart. There, at one mean-value k-point, away from Γ, VASP relaxed nine defect structures with PBEsol, and then, with r²SCAN+rVV10, the best at each charge that the defect held. A relaxation stops, often at its first step in the second functional, once it is predicted to gain under 4 meV more in the first or 8 meV in the second, and that gain is counted. One that runs out of steps may have up to 50 meV left. The size correction (after Kumagai and Oba) uses a static permittivity of 14.9, from our DFT code's perturbation theory with r²SCAN. That functional gives this crystal a direct gap of only 0.15 eV, so the permittivity is a rough one, from a coarse k-mesh that avoids the points of high symmetry.", "Each charge's spin was chosen at a k-point that splits degenerate levels, and in PBEsol unless another came close there, so a higher one may be the true one. Only its likeliest places were calculated, so a lower one may have been missed. Only the nearest neighbours are listed, so longer bonds may be left out."], "caution": "Some of these results are doubtful; see the notes after them.", "values": {"host_band_gap_eV": 0.43, "stable_charges": [3, 2, 1], "further_charges_may_be_stable": true, "transition_levels": [{"charges": "+3/+2", "above_valence_band_eV": 0.39, "below_conduction_band_eV": 0.03}, {"charges": "+2/+1", "above_valence_band_eV": null, "below_conduction_band_eV": null}], "formation_energy_with_fermi_level_at_valence_band_top_eV": {"+3": 1.01, "+2": 1.4, "+1": null}, "formation_energy_with_fermi_level_in_mid_gap_eV": 1.65, "growth_for_these_energies": {"favours_the_defect": "most", "chemical_potentials_from_elements_at_0_K_eV": {"Al": -0.5}, "in_equilibrium_with": ["elemental In", "solid InAlAs₂ from Alexandria"]}, "unpaired_electrons": {"+3": 0, "+2": 1}}, "structure": {"cell": {"a": 6.082}, "sites": [["In", "4a", 0, 0, 0], ["As", "4c", 0.25, 0.25, 0.25]], "relaxed_in": "r²SCAN+rVV10", "starting_structure": "a measured one from the Crystallography Open Database"}, "ground_state": {"method": "r²SCAN+rVV10", "program": "our DFT code", "energy_above_hull_meV_per_atom": 0, "magnetic_order": "none"}, "notes_on_the_results": {"notes": ["Aligned by the mean electrostatic potential, HSE06's valence-band top lies 0.14 eV below r²SCAN+rVV10's, and its conduction-band bottom 0.16 eV above r²SCAN+rVV10's, whose gap is 0.13 eV with the supercell's settings. Unless it is said below, a deep level stays put while those edges move, so its depth changes by that edge's shift.", "With r²SCAN+rVV10, VASP also relaxed the states that are stable or nearly so in a larger supercell, of 128 atoms whose images lie 17.2 Å apart, and corrected them likewise. That changed their energies by −0.09 eV at +3, +0.04 eV at +2 and +0.09 eV at +1. The results include those changes, while the structures and any other state's energy are the first cell's. Counting from the valence-band top, the first cell alone gave (+3/+2) at 0.26 eV; (+2/+1) not settled; (+1/0) not settled. A still larger cell might move (+3/+2) by up to as much again, either way.", "The level (+2/+1) isn't given: a further electron may well be held like the one before it, but this method can't show how deeply. It isn't known whether the defect can turn negative. It isn't clear whether one of its orbitals shifts with a band edge from r²SCAN to HSE06, which leaves its deepest level unsettled.", "At a charge of +3, it has 4 As at 2.54 to 2.58 Å. At a charge of +2, with one unpaired electron and 50% of the atoms' spin on one Al and two In, it has 4 As at 2.56 to 2.61 Å.", "From its element at 0 K, whatever else that would form, it costs 0.50 eV less.", "These further numbers aren't settled. By r²SCAN+rVV10's own states, at +3, +2 and +1, (+2/+1) lies 0.29 eV inside the conduction band. At a charge of +2 the search for a trapped electron found one that is bound by 0.16 eV, but only 18% of it lies on its leading atom. The distortion that traps the electron costs 0.19 eV, so that its light would peak at 0.08 eV.", "Whether a charge more negative than +1 is stable isn't known, since that turns on an energy that this method can't give.", "These numbers aren't settled, and are only for information. With the Fermi level at the valence-band top, the formation energy came out at 1.82 eV or less at a charge of +1 and 2.24 eV or less at 0. A bound isn't a run's energy, but that of the next charge with a weakly bound carrier added.", "This defect has settled charges or levels only in r²SCAN+rVV10, so no other functional confirms them. The defect wasn't calculated in DD-RSH-CAM.", "Across a series of dopants between the atoms in this crystal, r²SCAN+rVV10 and HSE06 only partly agree on the trend of the levels that both give as values. Among 6 dopants, 15 pairs of those levels have the same charges and lie at least 5% of the gap apart in some functional, and both put 11 of these pairs in the same order. That leaves out any level that one of them doesn't settle, on which they may agree less. On whether a dopant can turn positive, negative, both or neither anywhere in the gap, they agree for 11 of the 11 whose stable charges both give. DD-RSH-CAM has too few of those levels to be compared.", "The remaining notes are on the crystal's structure and ground state.", "In r²SCAN+rVV10, a gap as narrow as this crystal's is often half the real one, or less."]}, "run_times": {"this_property": ["Our DFT code, r²SCAN single point, 2 runs (2 atoms): 2 s (6×6×6 k-mesh) and 6 s (9×9×9 k-mesh) on 4 vCPUs (AMD EPYC 9R45).", "Our DFT code, r²SCAN single point with band energies, 4 runs (2 atoms, 7×7×7 k-mesh): from 3 s (bands at 2 k-points) to 5 s (bands at 4 k-points) on 4 vCPUs, summing to 16 s.", "Our DFT code, HSE06 single point with band energies, 2 runs (2 atoms, 7×7×7 k-mesh): 5 s (bands at 1 k-point) and 17 s (bands at 2 k-points) on 16 vCPUs (AMD EPYC).", "Our DFT code, r²SCAN DFPT permittivity and Born charges with their ground state (2 atoms, 5×5×5 k-mesh): 16 s on 4 vCPUs (Intel Xeon Platinum 8488C).", "Our DFT code, r²SCAN DFPT Γ-point phonons with their ground state (2 atoms, 5×5×5 k-mesh): 31 s on 4 vCPUs (Intel Xeon Platinum 8259CL).", "pydefect, finite-size charge corrections, 21 runs: 2 to 4 s each on 4 vCPUs (AMD EPYC), summing to 64 s.", "Its runs, timed or not, include those on the perfect crystal, and any on an element, but not those behind its hull of competing phases."]}}